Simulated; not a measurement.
{"formula": "CaMg3Ag2", "space_group": "P6_3/mmc", "property": "relaxed structure and formation energy", "method": {"name": "r²SCAN", "program": "dft", "known_error": "On alloys and other crystals with few anions or none in our tests, it missed measured formation enthalpies by 0.05 eV per atom and volumes by 1.5% on average. Its competing phases and elements may have used any of our builds. Put on one zero, their energies agreed within 0.13 meV per atom in nine of ten, but about one magnetic run in fifty ended in another state."}, "notes": ["A learned potential took the relaxation's first steps, and DFT finished it. No distortion of lower symmetry was looked for, except any that an order of spins or orbitals brings, so the crystal may be unstable against one.", "The hull is built from a list of measured and predicted phases of these elements, in the same method. Most of those were relaxed by a learned potential and then loosely by DFT, which in a few left the potential's cell as it was.", "In our tests the cohesive energies of 22 transition metals missed by 0.4 eV per atom on average, and a compound carries its elements' errors in proportion.", "The states at the Fermi level are averaged over about 0.1 eV.", "A label such as Mg1 counts that element's sites, in the structure's order.", "The formation energy is relative to fcc Ca, hcp Mg and fcc Ag.", "Our list of phases has no other structure of this formula, so none was compared."], "values": {"formation_energy_eV_per_atom": -0.18, "energy_above_hull_meV_per_atom": 34, "cohesive_energy_eV_per_atom": 2.34, "band_gap_eV": 0.0, "states_at_fermi_level_per_eV_per_atom": 0.39, "unenhanced_sommerfeld_coefficient_mJ_per_K2_per_mol_of_atoms": 0.92, "density_g_per_cm3": 4.08, "volume_Å3_per_atom": 22.29, "magnetic_order": "none", "dimensions_of_bonding": 3, "is_polar": false, "nearest_neighbours_Å": {"Mg–Ag": 2.81, "Mg–Mg": 3.01, "Ca–Ag": 3.25}, "neighbours": {"Ca": "6 Ag at 3.25 Å and 8 Mg (2 at 3.35 and 6 at 3.52 Å)", "Mg1": "6 Mg at 3.01 Å, 6 Ag at 3.23 Å and 2 Ca at 3.35 Å", "Mg2": "4 Ag (3 at 2.81 and 1 at 2.84 Å), 3 Mg at 3.01 Å and 3 Ca at 3.52 Å", "Ag": "7 Mg (3 at 2.81, 1 at 2.84 and 3 at 3.23 Å), 3 Ca at 3.25 Å and 1 Ag at 3.38 Å"}, "lowest_mixture_of_other_formulas": [{"formula": "Mg2Ag", "space_group": "Fd-3m", "share_of_atoms": 0.5, "formation_energy_eV_per_atom": -0.16, "structure_is_from": "Alexandria"}, {"formula": "CaMgAg", "space_group": "Pnma", "share_of_atoms": 0.5, "formation_energy_eV_per_atom": -0.267, "structure_is_from": "OQMD"}], "energy_above_that_mixture_meV_per_atom": 34}, "structure": {"cell": {"a": 4.804, "c": 13.385}, "sites": [["Ca", "2b", 0, 0, 0.25], ["Mg", "2a", 0, 0, 0], ["Mg", "4f", "1/3", "2/3", 0.0883], ["Ag", "4f", "1/3", "2/3", 0.6239]], "relaxed_in": "r²SCAN", "before_relaxation": {"source": "a calculated one from the Alexandria database", "space_group": "P6_3/mmc", "cell": {"a": 4.839, "c": 13.414}, "sites": [["Ca", "2b", 0, 0, 0.25], ["Mg", "2a", 0, 0, 0], ["Mg", "4f", "1/3", "2/3", 0.09], ["Ag", "4f", "1/3", "2/3", 0.6239]]}}, "notes_on_the_results": {"notes": ["No lower state came from starting with parallel spins."]}, "run_times": {"relaxation_and_ground_state": ["The learned potential PET-MAD, first guess at the structure, which DFT may not use (12 atoms): 11 s on 4 vCPUs (AMD EPYC).", "r²SCAN single point, 5 runs (12 atoms): from 8 s (192 k-points, light settings) to 15 s (400 k-points) on 4 vCPUs (AMD EPYC), summing to 61 s.", "r²SCAN relaxation (12 atoms, 192 k-points, 4 steps): 8 s on 16 vCPUs (AMD EPYC).", "r²SCAN single point with band energies (12 atoms, 192 k-points, bands at 90 k-points): 12 s on 16 vCPUs (Intel Xeon).", "Together these used 10 vCPU-minutes."]}}